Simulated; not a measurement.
{"formula": "Sr2YNi2AlO7", "space_group": "Ima2", "property": "Bader charges", "method": {"name": "r²SCAN+U (U = 2.4 eV on Ni), with Bader's analysis of the density", "program": "our DFT code", "known_error": "In our tests on over 100 crystals, our DFT code's and VASP's mean charges of an element differed by 0.01 e in the median, and by about 0.3 e at most, in perchlorates, where our DFT code's match a calculation with all the electrons."}, "notes": ["Sites are numbered by element in the order of the structure's list, and are given only where an element's atoms differ by 0.05 e or more.", "A Bader charge is not an oxidation state: in a salt it's usually smaller, and in an alloy it also counts how the atoms share the space.", "Our own script averages the atoms' charges, and gives any maximum of the density on a bond between two like atoms of a non-metal or metalloid to those atoms.", "The remaining notes are on the crystal's structure and ground state.", "In our tests on oxides of divalent Mn or Ni, the gap in r²SCAN with a U was mostly too narrow, by up to 1.8 eV.", "r²SCAN+U can choose the wrong magnetic order, or give one to a crystal that really has none."], "structure": {"cell": {"a": 21.712, "b": 5.614, "c": 5.481}, "sites": [["Sr", "8c", 0.1515, 0.0161, 0], ["Y", "4a", 0, 0, -0.005], ["Ni", "8c", 0.0836, 0.4993, 0.0022], ["Al", "4b", 0.25, 0.5757, 0.9719], ["O", "4b", 0.25, 0.6656, 0.6601], ["O", "8c", 0.0636, 0.2316, 0.2348], ["O", "8c", 0.0703, 0.7309, 0.2721], ["O", "8c", 0.1785, 0.0578, 0.5218]], "relaxed_in": "r²SCAN+U (U = 2.4 eV on Ni)", "starting_structure": "a calculated one from the Materials Project"}, "values": {"mean_charges_e": {"Sr": 1.6, "Y": 2.23, "Ni": 1.22, "Al": 2.55, "O": -1.49}, "charges_of_unlike_sites_e": {"O1": -1.7, "O2": -1.39, "O3": -1.39, "O4": -1.58}, "mean_basin_volumes_Å3": {"Sr": 16.2, "Y": 12.3, "Ni": 9.7, "Al": 3.6, "O": 14.2}}, "ground_state": {"method": "r²SCAN+U", "program": "our DFT code", "energy_above_hull_meV_per_atom": 54, "magnetic_order": "antiferromagnetic"}, "run_times": {"this_property": ["Our DFT code, r²SCAN+U single point with Bader charges (52 atoms, 64 k-points, spin-polarised): 5.8 min on 16 vCPUs (AMD EPYC)."]}}